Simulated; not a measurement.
{"formula": "Cs2RbVF6", "space_group": "R-3m", "property": "magnetic ordering temperature, exchange couplings and magnons", "method": {"name": "r²SCAN+U (U = 1 eV on V) fit to collinear orders' energies, with a classical Monte Carlo", "program": "The DFT code and UppASD 6.0.2", "known_error": "On oxides and fluorides with a U it was mostly too low, and came within a quarter of the measured ordering temperature for 7 of 9 in our first test but only 1 of 11 in a second, where it gave 0.1 to 2 times the measured one, and it was far too high for a ferromagnetic iodide."}, "notes": ["These values belong to the calculated collinear order, which may well not be the real one, and another order would have others.", "The couplings are from the energies of collinear orders, with the relaxed crystal held. 12 runs were made, in cells of up to 40 atoms. The k-meshes have 12 to 24 points.", "The remaining notes are on the crystal's structure and ground state.", "In our tests on five chlorides and bromides, the gap in r²SCAN with a U was up to 1.5 eV too narrow. We have tested no fluoride, whose gap may be several eV too narrow.", "r²SCAN+U can choose the wrong magnetic order, or give one to a crystal that really has none.", "With a U, an order of the d orbitals can distort a crystal far more than it really does."], "caution": "The crystal's structure or ground state is in some doubt; see the notes after the results.", "values": {"curie_temperature_K": null}, "structure": {"cell": {"a": 6.51, "c": 16.074}, "sites": [["Cs", "6c", 0, 0, 0.2489], ["Rb", "3a", 0, 0, 0], ["V", "3b", 0, 0, 0.5], ["F", "18h", 0.141, 0.859, 0.5701]], "relaxed_in": "r²SCAN+U (U = 1 eV on V)", "starting_structure": "a calculated one from the Alexandria database"}, "ground_state": {"method": "r²SCAN+U", "program": "dft", "energy_above_hull_meV_per_atom": 0, "magnetic_order": "ferromagnetic", "kind_of_order_is_decided_in_this_method": false}, "notes_on_the_results": {"notes": ["They are fitted to E = −Σ J e·e over pairs of unit vectors, so a positive J favours parallel spins. There are 3 couplings, out to 9.2 Å, which take in those of longer bonds. The fit misses the energies by 0.00 meV per spin, where those energies span 0.02 meV per spin. The spins are V 2.0 μB, by the orders' net moments.", "No coupling reaches 0.01 meV, so its spins are as good as free, and there are no values.", "The remaining notes are on the crystal's structure and ground state.", "The crystal's structure is within 0.1 Å of space group Fm-3m.", "The crystal's relaxation began in space group R-3 with 10 atoms in the primitive cell, and ended within 0.03 Å of the higher symmetry of space group R-3m.", "The magnetic order is undecided, since the lowest states are too close to rank with confidence."]}, "run_times": {"this_property": ["r²SCAN+U single point, 12 runs (spin-polarised): from 6 s (20 atoms, 24 k-points) to 35 s (40 atoms, 18 k-points) on 16 vCPUs, summing to 3.7 min."]}}